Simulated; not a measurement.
{"formula": "NiPd14Ag", "space_group": "Amm2", "property": "magnetic ground state among collinear orders", "method": {"name": "r²SCAN", "program": "dft", "known_error": "On metals of V to Ni other than oxides and halides in our tests, it told rightly whether a magnet has a net moment or is an antiferromagnet in 82 of 96, made strong magnets' net moments 14% too large on average, and gave moments to 13 of 22 that have no magnetic order. Its competing phases and elements may have used any of our builds. Put on one zero, their energies agreed within 0.13 meV per atom in nine of ten, but about one magnetic run in fifty ended in another state."}, "notes": ["The moments are spins alone, and a site's is that within a sphere whose radius is about 0.4 of its atom's shortest bond.", "A label such as Pd1 counts that element's sites, in the structure's order.", "Moments that are too large can reverse the polarisation's sign, as they do in iron.", "In our tests r²SCAN made most magnetic metals' net moments too large, a few by over half. A weak moment can be several times too large, and even a large one may not be real."], "caution": "Some of these results are doubtful; see the notes after them.", "values": {"magnetic_order": "ferromagnetic", "kind_of_order_is_decided_in_this_method": true, "net_moment_μB_per_formula_unit": 6.15, "magnetisation_T": 0.3, "site_moments_μB": {"Ni": 1.27, "Pd1": 0.41, "Pd2": 0.4, "Pd3": 0.36, "Pd4": 0.35, "Pd5": 0.34, "Pd6": 0.43, "Pd7": 0.35}, "spin_polarisation_at_fermi_level_percent": -69, "list_of_orders": [{"order": "parallel spins", "energy_meV_per_magnetic_atom": 0}, {"order": "spins opposed in 2/3 of the Ni–Ni pairs at 5.51 Å and all at 9.08 Å", "energy_meV_per_magnetic_atom": 71}, {"order": "spins opposed in 2/3 of the Ni–Ni pairs at 5.51 Å and none at 9.08 Å", "energy_meV_per_magnetic_atom": 72}, {"order": "spins opposed in none of the Ni–Ni pairs at 5.51 Å and all at 9.08 Å", "energy_meV_per_magnetic_atom": 74}]}, "structure": {"cell": {"a": 9.078, "b": 5.512, "c": 9.544}, "sites": [["Ni", "2a", 0, 0, 0], ["Pd", "2b", 0.5, 0, 0.1732], ["Pd", "2b", 0.5, 0, 0.6735], ["Pd", "4c", 0.2457, 0, 0.8407], ["Pd", "4c", 0.2516, 0, 0.3392], ["Pd", "4d", 0, 0.2496, 0.255], ["Pd", "4e", 0.5, 0.2492, 0.9237], ["Pd", "8f", 0.2474, 0.2471, 0.0893], ["Ag", "2a", 0, 0, 0.5044]], "relaxed_in": "r²SCAN", "starting_structure": "a calculated one from the Alexandria database"}, "ground_state": {"method": "r²SCAN", "program": "dft", "energy_above_hull_meV_per_atom": 33}, "notes_on_the_results": {"notes": ["By their coarse meshes of k-points, the list's energies can be several meV off.", "The polarisation is averaged over about 0.1 eV, and is negative since it favours the minority spin.", "This is the lowest state found from nine collinear starts. The list's distances and energies, per Ni, are from rougher runs with fewer k-points, on the structure relaxed from parallel spins. With the two compared states relaxed and with the full k-points, the best other state lies 73 meV per Ni higher. Most of the moment lies outside the spheres of the atoms that count as magnetic, so these energies aren't couplings between those atoms' spins. The list leaves out further states, from +86 up."]}}